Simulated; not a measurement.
{"formula": "Ba2Sb2O7", "space_group": "Imma", "property": "phonon spectrum", "method": {"name": "harmonic phonons by finite displacements in r²SCAN", "program": "The DFT code for the forces and phonopy 4.13 for the interpolation, with our own scripts for the force constants and sums", "known_error": "In our tests of r²SCAN on insulators without moments, the highest optical frequency at Γ, without any longitudinal shift, was typically 1.3% from the measured one (91 crystals) and the entropy at 298 K 1.2% (62), with nine in ten within about 6 and 4%, but one soft polar mode was 30% too low."}, "notes": ["The force constants are from frozen waves at 5 distinct wavevectors, on a superlattice that is at least 15 Å across.", "The LO–TO splitting is from Born charges and ε∞ found by perturbation theory with r²SCAN.", "The optical frequencies at Γ are without the shift of the longitudinal modes.", "The sums over the modes are given whether or not the crystal survives to each temperature, and leave out anharmonicity and thermal expansion.", "An instability between the calculated wavevectors could be missed, as could a weak one to a uniform strain.", "The Debye temperature is that of a Debye spectrum with the same mean frequency, and can lie far from the usual one, which rests on the sound waves.", "The dispersion's lines are in the reciprocal axes of the conventional cell, and run from Γ up to the wave that doubles the primitive cell. A point with * is interpolated, which is least sure for the lowest branches, and can make a real mode imaginary. At ζ = 0 the longitudinal modes have their shift for that direction.", "Wavevectors q are in the reciprocal axes of the conventional cell. After ≡ comes the shortest equivalent one.", "The values leave out spin–orbit coupling.", "The remaining notes are on the crystal's structure and ground state.", "The gap in r²SCAN is typically 20 to 30% too narrow, by our tests."], "values": {"has_imaginary_modes": false, "highest_frequency_cm-1": 755, "optical_frequencies_at_gamma_cm-1": [42, 45, 69, 74, 84, 93, 94, 101, 103, 111, 129, 133, 156, 156, 162, 179, 180, 192, 213, 214, 216, 218, 262, 263, 267, 277, 281, 283, 284, 304, 315, 316, 317, 317, 333, 340, 343, 348, 354, 359, 370, 371, 399, 408, 421, 433, 439, 447, 450, 468, 495, 537, 561, 569, 599, 612, 637, 657, 687, 688, 691, 734, 735], "highest_longitudinal_frequency_at_gamma_cm-1": 753, "frequencies_at_zone_boundary_cm-1": {"q = (0, 0, 1) ≡ (0, 1, 0)": [46, 64, 71, 80, 87, 89, 91, 92, 94, 110, 121, 126, 131, 131, 156, 167, 172, 172, 182, 184, 195, 196, 204, 213, 228, 235, 240, 240, 264, 274, 277, 294, 301, 321, 321, 321, 334, 341, 354, 357, 360, 361, 367, 369, 372, 397, 400, 401, 427, 429, 450, 475, 517, 522, 524, 556, 576, 590, 599, 607, 685, 696, 702, 729, 738, 745], "q = (1/2, 1/2, 0)": [46, 46, 67, 67, 76, 76, 96, 96, 111, 111, 120, 120, 131, 131, 154, 154, 168, 168, 179, 179, 188, 188, 213, 213, 223, 223, 260, 260, 271, 271, 294, 294, 312, 312, 321, 321, 328, 328, 338, 338, 353, 353, 371, 371, 395, 395, 420, 420, 436, 436, 463, 463, 512, 512, 537, 537, 597, 597, 616, 616, 687, 687, 704, 704, 736, 736], "q = (1/2, 0, 1/2)": [47, 53, 54, 74, 81, 84, 94, 99, 106, 110, 120, 120, 138, 144, 150, 157, 160, 164, 174, 186, 188, 195, 195, 219, 228, 239, 248, 259, 273, 276, 279, 295, 300, 312, 313, 322, 323, 327, 347, 350, 355, 361, 373, 381, 391, 393, 402, 408, 443, 444, 446, 468, 507, 516, 527, 540, 562, 594, 602, 624, 680, 703, 712, 730, 732, 736], "q = (0, 1/2, 1/2)": [50, 54, 62, 68, 71, 73, 84, 87, 94, 98, 101, 125, 126, 142, 148, 163, 170, 176, 183, 191, 194, 195, 197, 203, 225, 241, 252, 262, 265, 281, 298, 302, 304, 304, 318, 318, 338, 338, 339, 353, 355, 355, 359, 378, 383, 391, 400, 412, 439, 444, 448, 468, 469, 527, 530, 552, 575, 580, 600, 631, 680, 696, 708, 729, 732, 755]}, "dispersion_cm-1": {"(ζ, 0, 0)": {"ζ = 0": [0, 0, 0, 42, 45, 69, 74, 84, 93, 94, 101, 103, 111, 131, 133, 156, 156, 162, 179, 180, 192, 214, 216, 218, 218, 262, 263, 267, 281, 283, 284, 304, 312, 315, 316, 317, 317, 333, 340, 343, 348, 359, 370, 371, 399, 408, 421, 433, 439, 447, 450, 468, 484, 495, 561, 569, 595, 599, 612, 657, 665, 687, 688, 691, 734, 735], "ζ = 1/2*": [42, 52, 66, 69, 72, 87, 91, 92, 106, 112, 115, 120, 130, 142, 150, 151, 162, 166, 168, 188, 194, 199, 203, 213, 214, 238, 257, 264, 267, 277, 282, 296, 311, 315, 315, 317, 323, 332, 341, 342, 350, 365, 369, 378, 381, 400, 414, 426, 430, 444, 448, 480, 504, 508, 553, 564, 564, 598, 606, 624, 686, 691, 694, 710, 732, 739], "ζ = 1": [46, 64, 71, 80, 87, 89, 91, 92, 94, 110, 121, 126, 131, 131, 156, 167, 172, 172, 182, 184, 195, 196, 204, 213, 228, 235, 240, 240, 264, 274, 277, 294, 301, 321, 321, 321, 334, 341, 354, 357, 360, 361, 367, 369, 372, 397, 400, 401, 427, 429, 450, 475, 517, 522, 524, 556, 576, 590, 599, 607, 685, 696, 702, 729, 738, 745]}, "(0, ζ, 0)": {"ζ = 0": [0, 0, 0, 42, 45, 69, 74, 84, 93, 94, 101, 103, 114, 129, 133, 156, 156, 162, 179, 180, 202, 213, 214, 218, 233, 262, 263, 267, 277, 281, 283, 295, 304, 315, 316, 317, 333, 340, 343, 346, 354, 359, 370, 371, 396, 408, 421, 422, 433, 439, 447, 450, 468, 495, 537, 561, 599, 612, 631, 637, 657, 688, 691, 730, 734, 735], "ζ = 1/2*": [44, 44, 54, 67, 81, 82, 83, 86, 90, 92, 106, 112, 129, 130, 132, 156, 165, 170, 176, 191, 200, 203, 206, 223, 232, 251, 253, 254, 261, 272, 297, 299, 304, 307, 315, 321, 330, 337, 348, 352, 357, 360, 367, 367, 396, 400, 407, 421, 422, 433, 448, 465, 488, 509, 542, 551, 591, 600, 606, 626, 677, 692, 697, 729, 737, 740], "ζ = 1": [46, 64, 71, 80, 87, 89, 91, 92, 94, 110, 121, 126, 131, 131, 156, 167, 172, 172, 182, 184, 195, 196, 204, 213, 228, 235, 240, 240, 264, 274, 277, 294, 301, 321, 321, 321, 334, 341, 354, 357, 360, 361, 367, 369, 372, 397, 400, 401, 427, 429, 450, 475, 517, 522, 524, 556, 576, 590, 599, 607, 685, 696, 702, 729, 738, 745]}, "(0, 0, ζ)": {"ζ = 0": [0, 0, 0, 42, 52, 69, 74, 84, 94, 94, 103, 111, 114, 129, 133, 156, 156, 162, 180, 192, 202, 213, 214, 216, 219, 262, 263, 268, 277, 281, 283, 284, 315, 316, 317, 317, 329, 333, 340, 348, 351, 354, 359, 370, 371, 399, 421, 429, 433, 447, 450, 466, 468, 495, 537, 561, 569, 612, 632, 637, 657, 687, 691, 734, 735, 753], "ζ = 1/2*": [49, 57, 60, 65, 73, 82, 87, 92, 94, 96, 111, 125, 130, 133, 148, 158, 161, 161, 171, 199, 201, 205, 206, 208, 217, 245, 250, 256, 269, 277, 291, 302, 305, 305, 316, 331, 331, 338, 346, 346, 353, 358, 368, 369, 370, 394, 402, 412, 440, 442, 448, 473, 477, 520, 530, 538, 569, 596, 600, 623, 684, 696, 709, 730, 737, 752], "ζ = 1": [46, 64, 71, 80, 87, 89, 91, 92, 94, 110, 121, 126, 131, 131, 156, 167, 172, 172, 182, 184, 195, 196, 204, 213, 228, 235, 240, 240, 264, 274, 277, 294, 301, 321, 321, 321, 334, 341, 354, 357, 360, 361, 367, 369, 372, 397, 400, 401, 427, 429, 450, 475, 517, 522, 524, 556, 576, 590, 599, 607, 685, 696, 702, 729, 738, 745]}}, "density_of_states": {"bin_width_cm-1": 40, "percent_of_modes": [0, 8, 9, 8, 8, 6, 7, 8, 10, 7, 4, 5, 2, 3, 3, 3, 0, 5, 4]}, "mean_frequency_cm-1": 324, "mean_frequency_by_element_cm-1": {"Ba": 108, "Sb": 228, "O": 414}, "debye_temperature_of_the_mean_frequency_K": 622, "widest_gap_cm-1": 0, "zero_point_energy_meV_per_atom": 60.3, "vibrational_free_energy_meV_per_atom": {"50 K": 60, "100 K": 58, "200 K": 47, "298 K": 28, "600 K": -68, "1000 K": -251}, "vibrational_entropy_J_per_K_mol_atoms": {"50 K": 2.0, "100 K": 6.3, "200 K": 15.0, "298 K": 22.2, "600 K": 37.5, "1000 K": 49.8}, "isochoric_heat_capacity_J_per_K_mol_atoms": {"50 K": 3.9, "100 K": 9.0, "200 K": 16.2, "298 K": 19.8, "600 K": 23.4, "1000 K": 24.3}, "isochoric_specific_heat_at_298_K_J_per_g_K": 0.346, "mean_on_site_force_constant_N_per_m": {"Ba": 124, "Sb": 504, "O": 189}, "rms_displacement_along_one_axis_at_298_K_Å": {"Ba": 0.092, "Sb": 0.055, "O": 0.084}, "rms_displacement_along_one_axis_at_0_K_Å": {"Ba": 0.038, "Sb": 0.029, "O": 0.057}, "rms_displacement_by_axis_at_298_K_Å": {"Ba": {"a": 0.075, "b": 0.084, "c": 0.114}, "Sb": {"a": 0.055, "b": 0.055, "c": 0.055}, "O": {"a": 0.08, "b": 0.087, "c": 0.084}}}, "structure": {"cell": {"a": 7.689, "b": 10.618, "c": 7.989}, "sites": [["Ba", "4a", 0, 0, 0], ["Ba", "4c", 0.25, 0.25, 0.25], ["Sb", "4b", 0, 0, 0.5], ["Sb", "4d", 0.25, 0.25, 0.75], ["O", "4e", 0, 0.25, 0.8453], ["O", "8h", 0, 0.0881, 0.2927], ["O", "16j", 0.1964, 0.1197, 0.5763]], "relaxed_in": "r²SCAN", "starting_structure": "a calculated one from the Materials Project"}, "ground_state": {"method": "r²SCAN", "program": "dft", "energy_above_hull_meV_per_atom": 19, "magnetic_order": "none"}, "notes_on_the_results": {"notes": ["The zone's boundary is listed only where a wave doubles the cell. The softest mode there has 95% of its kinetic energy on Ba, and moves the atoms mostly along c. Ba moves furthest.", "The spectrum has no gap wider than 6 cm⁻¹."]}, "run_times": {"this_property": ["r²SCAN single point (22 atoms, 4×4×4 k-mesh): 21 s on 4 vCPUs (AMD EPYC).", "r²SCAN single point, 92 runs: from 10 s (22 atoms, 4×4×4 k-mesh) to 39 s (44 atoms, 32 k-points) on 16 vCPUs (AMD EPYC), summing to 31 min.", "r²SCAN DFPT permittivity and Born charges with their ground state (22 atoms, 48 k-points, further k-points of its own for the field's response): 34 s on 16 vCPUs (AMD EPYC).", "phonopy, phonon spectrum and thermal properties from given force constants (22 atoms): 52 s on 4 vCPUs (Intel Xeon).", "phonopy, phonon density of states from given force constants (22 atoms): 20 s on 4 vCPUs (Intel Xeon).", "phonopy, phonon dispersion from given force constants (22 atoms): 3 s on 4 vCPUs (Intel Xeon).", "Together these used 8.4 vCPU-hours."]}}